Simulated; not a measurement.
{"series": "Guests on Te's site in CdTe (F-43m)", "what_changes": "the guest", "about": "These values are gathered from the members' own records, and the series may have further members that aren't given here. A pair of members is compared in the methods that have both. The methods disagree on it if two put it in opposite orders, each by more than any stated margin, and it's otherwise too close to tell if one is within that margin. Signs are counted likewise. A percentage is null where the mean size is within the margin. Agreement between methods doesn't show that they're right.", "quantities": [{"quantity": "the donor level, at which it stops being positive, in eV below the conduction-band bottom", "methods_and_checks": ["Each member is one guest atom in a supercell at one k-point, corrected for the cell's size, and usually by a larger cell in r²SCAN, which in narrow gaps has four. With VASP its structures were searched for in PBEsol and relaxed in r²SCAN, with rVV10 where that is named. The hybrids HSE06 and DD-RSH-CAM, in our DFT code, start mainly from those and from each other's, and r²SCAN's levels are set against HSE06's band edges, so the three aren't independent. Spin–orbit coupling is left out. Where an element has several sites, members may be on different ones. A value that isn't settled is left out, and the members' own records have further doubts. On 104 measured levels r²SCAN was 14% of the gap off on average, which passed our mark. It missed on 3d metals on a site and in Ge. On 105 measured levels HSE06 was 13% of the gap off on average, which passed our mark. It missed on 3d metals on a site, on interstitials and in Ge. On 98 measured levels DD-RSH-CAM was 16% of the gap off on average, which passed our mark. It missed on 3d metals on a site, on interstitials, in Ge, on single acceptors, on interstitial hydrogen and on 3d metals. The tests of the method as it's run here weren't blind: the calculation, and our rules for which values count, were refined after results on those cases had been seen, though nothing was fitted to them. In earlier blind tests against measurement, all three passed our mark on hydrogen and missed it on single donors, and r²SCAN passed it on 3d metals and missed it on single acceptors. A level in the gap is never negative, so the tally of signs says nothing here."], "members": [{"member": "H", "note": "It is (+1/−1) in each method.", "r²SCAN+rVV10": 0.36, "HSE06": 0.19, "DD-RSH-CAM": 0.42}, {"member": "B", "note": "It is (+3/0) in each method.", "r²SCAN+rVV10": 1.17, "HSE06": 1.01, "DD-RSH-CAM": 1.26}, {"member": "C", "note": "It is (+1/−1) in HSE06.", "r²SCAN+rVV10": 1.47, "HSE06": 1.31, "DD-RSH-CAM": 1.64}, {"member": "N", "note": "None was found in each method."}, {"member": "O", "note": "None was found in each method."}, {"member": "F", "note": "It is (+1/−1) in each method.", "r²SCAN+rVV10": 0.4, "HSE06": 0.2, "DD-RSH-CAM": 0.45}, {"member": "Si", "note": "It is (+2/0) in each method.", "r²SCAN+rVV10": 1.21, "HSE06": 1.09, "DD-RSH-CAM": 1.3}, {"member": "P", "note": "A spread carrier makes it less sure in DD-RSH-CAM. None was found in r²SCAN+rVV10 and HSE06.", "DD-RSH-CAM": 1.9}, {"member": "S", "note": "None was found in each method."}, {"member": "Cl", "note": "It is (+1/−1) in DD-RSH-CAM. A hydrogen-like model gives it in r²SCAN+rVV10 and HSE06.", "r²SCAN+rVV10": 0.01, "HSE06": 0.01, "DD-RSH-CAM": 0.01}, {"member": "Ge", "note": "It is (+2/0) in each method.", "r²SCAN+rVV10": 1.27, "HSE06": 1.13, "DD-RSH-CAM": 1.34}, {"member": "As", "note": "None is counted, though there may be one, in r²SCAN+rVV10 and HSE06. It has no larger supercell.", "DD-RSH-CAM": 1.87}, {"member": "Se", "note": "None was found in each method."}, {"member": "Br", "note": "A hydrogen-like model gives it in each method.", "r²SCAN+rVV10": 0.01, "HSE06": 0.01, "DD-RSH-CAM": 0.01}, {"member": "Sn", "note": "It is (+2/0) in each method.", "r²SCAN+rVV10": 1.1, "HSE06": 1.01, "DD-RSH-CAM": 1.18}, {"member": "Sb", "note": "None is counted, though there may be one, in r²SCAN+rVV10 and HSE06.", "DD-RSH-CAM": 1.75}, {"member": "I", "note": "A hydrogen-like model gives it in each method.", "r²SCAN+rVV10": 0.01, "HSE06": 0.01, "DD-RSH-CAM": 0.01}, {"member": "Bi", "note": "It isn't settled in r²SCAN+rVV10.", "HSE06": 1.44, "DD-RSH-CAM": 1.66}], "agreement": {"margin": 0.05, "all methods": {"on_each_member's_sign": {"agree": 8, "disagree": 0, "too_close_to_tell": 3}, "on_each_pair's_order": {"agree": 47, "disagree": 0, "too_close_to_tell": 8}}, "HSE06 against DD-RSH-CAM": {"on_each_member's_sign": {"agree": 8, "disagree": 0, "too_close_to_tell": 3}, "on_each_pair's_order": {"agree": 47, "disagree": 0, "too_close_to_tell": 8}, "mean_difference": -0.17, "mean_absolute_difference_as_percent_of_the_mean_size": 20.2, "mean_absolute_difference_in_changes_between_members_as_percent_of_their_mean_size": 16.5}, "r²SCAN+rVV10 against DD-RSH-CAM": {"on_each_member's_sign": {"agree": 7, "disagree": 0, "too_close_to_tell": 3}, "on_each_pair's_order": {"agree": 39, "disagree": 0, "too_close_to_tell": 6}, "mean_difference": -0.061, "mean_absolute_difference_as_percent_of_the_mean_size": 8.0, "mean_absolute_difference_in_changes_between_members_as_percent_of_their_mean_size": 8.0}}}, {"quantity": "the acceptor level, at which it turns negative, in eV above the valence-band top", "methods_and_checks": ["Each member is one guest atom in a supercell at one k-point, corrected for the cell's size, and usually by a larger cell in r²SCAN, which in narrow gaps has four. With VASP its structures were searched for in PBEsol and relaxed in r²SCAN, with rVV10 where that is named. The hybrids HSE06 and DD-RSH-CAM, in our DFT code, start mainly from those and from each other's, and r²SCAN's levels are set against HSE06's band edges, so the three aren't independent. Spin–orbit coupling is left out. Where an element has several sites, members may be on different ones. A value that isn't settled is left out, and the members' own records have further doubts. On 104 measured levels r²SCAN was 14% of the gap off on average, which passed our mark. It missed on 3d metals on a site and in Ge. On 105 measured levels HSE06 was 13% of the gap off on average, which passed our mark. It missed on 3d metals on a site, on interstitials and in Ge. On 98 measured levels DD-RSH-CAM was 16% of the gap off on average, which passed our mark. It missed on 3d metals on a site, on interstitials, in Ge, on single acceptors, on interstitial hydrogen and on 3d metals. The tests of the method as it's run here weren't blind: the calculation, and our rules for which values count, were refined after results on those cases had been seen, though nothing was fitted to them. In earlier blind tests against measurement, all three passed our mark on hydrogen and missed it on single donors, and r²SCAN passed it on 3d metals and missed it on single acceptors. A level in the gap is never negative, so the tally of signs says nothing here."], "members": [{"member": "H", "note": "It is (+1/−1) in each method.", "r²SCAN+rVV10": 1.21, "HSE06": 1.38, "DD-RSH-CAM": 1.54}, {"member": "B", "r²SCAN+rVV10": 0.45, "HSE06": 0.6, "DD-RSH-CAM": 0.75}, {"member": "C", "note": "It is (+1/−1) in HSE06. It is probably shallower than is given in r²SCAN+rVV10.", "r²SCAN+rVV10": 0.12, "HSE06": 0.26, "DD-RSH-CAM": 0.52}, {"member": "N", "note": "A hydrogen-like model gives it in each method.", "r²SCAN+rVV10": 0.07, "HSE06": 0.07, "DD-RSH-CAM": 0.07}, {"member": "O", "note": "None was found in r²SCAN+rVV10 and HSE06.", "DD-RSH-CAM": 1.96}, {"member": "F", "note": "It is (+1/−1) in each method.", "r²SCAN+rVV10": 1.17, "HSE06": 1.37, "DD-RSH-CAM": 1.51}, {"member": "Si", "r²SCAN+rVV10": 0.55, "HSE06": 0.67, "DD-RSH-CAM": 0.89}, {"member": "P", "note": "A hydrogen-like model gives it in r²SCAN+rVV10. A spread carrier makes it less sure in HSE06 and DD-RSH-CAM.", "r²SCAN+rVV10": 0.07, "HSE06": 0.18, "DD-RSH-CAM": 0.32}, {"member": "S", "note": "None was found in each method."}, {"member": "Cl", "note": "It is (+1/−1) in DD-RSH-CAM. None was found in r²SCAN+rVV10 and HSE06.", "DD-RSH-CAM": 1.95}, {"member": "Ge", "note": "It isn't settled in r²SCAN+rVV10.", "HSE06": 0.74, "DD-RSH-CAM": 0.96}, {"member": "As", "note": "It isn't settled in r²SCAN+rVV10. It has no larger supercell.", "HSE06": 0.26, "DD-RSH-CAM": 0.42}, {"member": "Se", "note": "None was found in each method."}, {"member": "Br", "note": "None was found in each method."}, {"member": "Sn", "note": "It isn't settled in r²SCAN+rVV10.", "HSE06": 0.94, "DD-RSH-CAM": 1.16}, {"member": "Sb", "note": "It rests on a trapped carrier's orbital in r²SCAN+rVV10.", "r²SCAN+rVV10": 0.53, "HSE06": 0.42, "DD-RSH-CAM": 0.6}, {"member": "I", "note": "None was found in each method."}, {"member": "Bi", "note": "It rests on a trapped carrier's orbital in r²SCAN+rVV10.", "r²SCAN+rVV10": 0.7, "HSE06": 0.6, "DD-RSH-CAM": 0.78}], "agreement": {"margin": 0.05, "all methods": {"on_each_member's_sign": {"agree": 12, "disagree": 0}, "on_each_pair's_order": {"agree": 57, "disagree": 2, "too_close_to_tell": 7}}, "HSE06 against DD-RSH-CAM": {"on_each_member's_sign": {"agree": 12, "disagree": 0}, "on_each_pair's_order": {"agree": 63, "disagree": 0, "too_close_to_tell": 3}, "mean_difference": -0.169, "mean_absolute_difference_as_percent_of_the_mean_size": 21.3, "mean_absolute_difference_in_changes_between_members_as_percent_of_their_mean_size": 13.0}, "r²SCAN+rVV10 against DD-RSH-CAM": {"on_each_member's_sign": {"agree": 9, "disagree": 0}, "on_each_pair's_order": {"agree": 28, "disagree": 2, "too_close_to_tell": 6}, "mean_difference": -0.234, "mean_absolute_difference_as_percent_of_the_mean_size": 30.2, "mean_absolute_difference_in_changes_between_members_as_percent_of_their_mean_size": 29.0}}}, {"quantity": "formation energy from the elements at 0 K, with the Fermi level in mid-gap, in eV", "methods_and_checks": ["The guest comes from its element at 0 K, and any atom that it replaces returns to its own, so no compound limits their chemical potentials. The Fermi level is in the middle of HSE06's gap, and each method has its own lowest charge there. The elements have r²SCAN's structures and magnetic orders in each method, but for weak moments and moves worth under 0.05 eV, and any change that r²SCAN found in a larger supercell is added in each. Unless it's noted otherwise, the r²SCAN and rev-vdW-DF2 values are VASP's, shifted by our DFT code's difference from it on single points in r²SCAN. The HSE06 value comes from the same code and supercells as its levels, with no dispersion forces. The rev-vdW-DF2 value comes from single points in VASP on r²SCAN's structures and spins, at each charge within 0.5 eV of the lowest in r²SCAN. HSE06's and rev-vdW-DF2's formation energies haven't been checked against measurements."], "members": [{"member": "H", "r²SCAN+rVV10": 2.51, "HSE06": 2.35, "rev-vdW-DF2": 2.19}, {"member": "B", "r²SCAN+rVV10": 5.34, "HSE06": 5.63, "rev-vdW-DF2": 4.79}, {"member": "C", "r²SCAN+rVV10": 5.69, "HSE06": 6.04, "rev-vdW-DF2": 5.13}, {"member": "N", "r²SCAN+rVV10": 2.96, "HSE06": 3.4, "rev-vdW-DF2": 2.53}, {"member": "O", "r²SCAN+rVV10": -0.29, "HSE06": 0.08, "rev-vdW-DF2": -0.66}, {"member": "F", "r²SCAN+rVV10": -1.41, "HSE06": -1.44, "rev-vdW-DF2": -1.51}, {"member": "Si", "r²SCAN+rVV10": 3.54, "HSE06": 3.73, "rev-vdW-DF2": 3.06}, {"member": "P", "r²SCAN+rVV10": 1.29, "HSE06": 1.36, "rev-vdW-DF2": 1.06}, {"member": "S", "r²SCAN+rVV10": -0.31, "HSE06": -0.24, "rev-vdW-DF2": -0.42}, {"member": "Cl", "r²SCAN+rVV10": -0.66, "HSE06": -0.48, "rev-vdW-DF2": -0.72}, {"member": "Ge", "r²SCAN+rVV10": 3.15, "HSE06": 3.35}, {"member": "As", "note": "It has no larger supercell.", "r²SCAN+rVV10": 1.26, "HSE06": 1.33, "rev-vdW-DF2": 1.07}, {"member": "Se", "r²SCAN+rVV10": -0.33, "HSE06": -0.32, "rev-vdW-DF2": -0.37}, {"member": "Br", "r²SCAN+rVV10": -0.31, "HSE06": -0.32, "rev-vdW-DF2": -0.34}, {"member": "Sn", "r²SCAN+rVV10": 3.0, "HSE06": 3.21, "rev-vdW-DF2": 2.63}, {"member": "Sb", "r²SCAN+rVV10": 1.56, "HSE06": 1.62, "rev-vdW-DF2": 1.41}, {"member": "I", "r²SCAN+rVV10": -0.01, "HSE06": 0.02, "rev-vdW-DF2": -0.02}, {"member": "Bi", "r²SCAN+rVV10": 2.04, "HSE06": 2.11, "rev-vdW-DF2": 1.82}], "agreement": {"margin": 0.1, "all methods": {"on_each_member's_sign": {"agree": 16, "disagree": 0, "too_close_to_tell": 2}, "on_each_pair's_order": {"agree": 142, "disagree": 3, "too_close_to_tell": 8}}, "HSE06 against r²SCAN+rVV10": {"on_each_member's_sign": {"agree": 16, "disagree": 0, "too_close_to_tell": 2}, "on_each_pair's_order": {"agree": 143, "disagree": 0, "too_close_to_tell": 10}, "mean_difference": 0.134, "mean_absolute_difference_as_percent_of_the_mean_size": 7.9, "mean_absolute_difference_in_changes_between_members_as_percent_of_their_mean_size": 7.5}, "rev-vdW-DF2 against r²SCAN+rVV10": {"on_each_member's_sign": {"agree": 16, "disagree": 0, "too_close_to_tell": 1}, "on_each_pair's_order": {"agree": 127, "disagree": 0, "too_close_to_tell": 9}, "mean_difference": -0.248, "mean_absolute_difference_as_percent_of_the_mean_size": 13.0, "mean_absolute_difference_in_changes_between_members_as_percent_of_their_mean_size": 9.0}}}, {"quantity": "its charge with the Fermi level in mid-gap", "methods_and_checks": ["Each member is one guest atom in a supercell at one k-point, corrected for the cell's size, and usually by a larger cell in r²SCAN, which in narrow gaps has four. With VASP its structures were searched for in PBEsol and relaxed in r²SCAN, with rVV10 where that is named. The hybrids HSE06 and DD-RSH-CAM, in our DFT code, start mainly from those and from each other's, and r²SCAN's levels are set against HSE06's band edges, so the three aren't independent. Spin–orbit coupling is left out. Where an element has several sites, members may be on different ones. A value that isn't settled is left out, and the members' own records have further doubts. On 104 measured levels r²SCAN was 14% of the gap off on average, which passed our mark. It missed on 3d metals on a site and in Ge. On 105 measured levels HSE06 was 13% of the gap off on average, which passed our mark. It missed on 3d metals on a site, on interstitials and in Ge. On 98 measured levels DD-RSH-CAM was 16% of the gap off on average, which passed our mark. It missed on 3d metals on a site, on interstitials, in Ge, on single acceptors, on interstitial hydrogen and on 3d metals. The tests of the method as it's run here weren't blind: the calculation, and our rules for which values count, were refined after results on those cases had been seen, though nothing was fitted to them. In earlier blind tests against measurement, all three passed our mark on hydrogen and missed it on single donors, and r²SCAN passed it on 3d metals and missed it on single acceptors. In the tallies, a charge of 0 or two equal charges count as too close to tell."], "members": [{"member": "H", "r²SCAN+rVV10": 1.0, "HSE06": 1.0, "DD-RSH-CAM": 1.0}, {"member": "B", "r²SCAN+rVV10": -1.0, "HSE06": -1.0, "DD-RSH-CAM": -1.0}, {"member": "C", "r²SCAN+rVV10": -1.0, "HSE06": -1.0, "DD-RSH-CAM": -1.0}, {"member": "N", "r²SCAN+rVV10": -1.0, "HSE06": -1.0, "DD-RSH-CAM": -1.0}, {"member": "O", "r²SCAN+rVV10": 0.0, "HSE06": 0.0, "DD-RSH-CAM": 0.0}, {"member": "F", "r²SCAN+rVV10": 1.0, "HSE06": 1.0, "DD-RSH-CAM": 1.0}, {"member": "Si", "r²SCAN+rVV10": -1.0, "HSE06": -1.0, "DD-RSH-CAM": -1.0}, {"member": "P", "r²SCAN+rVV10": -1.0, "HSE06": -1.0, "DD-RSH-CAM": -1.0}, {"member": "S", "r²SCAN+rVV10": 0.0, "HSE06": 0.0, "DD-RSH-CAM": 0.0}, {"member": "Cl", "r²SCAN+rVV10": 1.0, "HSE06": 1.0, "DD-RSH-CAM": 1.0}, {"member": "Ge", "r²SCAN+rVV10": -1.0, "HSE06": -1.0, "DD-RSH-CAM": -1.0}, {"member": "As", "note": "It has no larger supercell.", "r²SCAN+rVV10": -1.0, "HSE06": -1.0, "DD-RSH-CAM": -1.0}, {"member": "Se", "r²SCAN+rVV10": 0.0, "HSE06": 0.0, "DD-RSH-CAM": 0.0}, {"member": "Br", "r²SCAN+rVV10": 1.0, "HSE06": 1.0, "DD-RSH-CAM": 1.0}, {"member": "Sn", "r²SCAN+rVV10": 0.0, "HSE06": 0.0, "DD-RSH-CAM": 0.0}, {"member": "Sb", "r²SCAN+rVV10": -1.0, "HSE06": -1.0, "DD-RSH-CAM": -1.0}, {"member": "I", "r²SCAN+rVV10": 1.0, "HSE06": 1.0, "DD-RSH-CAM": 1.0}, {"member": "Bi", "r²SCAN+rVV10": -1.0, "HSE06": -1.0, "DD-RSH-CAM": -1.0}], "agreement": {"all methods": {"on_each_member's_sign": {"agree": 14, "disagree": 0, "too_close_to_tell": 4}, "on_each_pair's_order": {"agree": 101, "disagree": 0, "too_close_to_tell": 52}}, "HSE06 against r²SCAN+rVV10": {"on_each_member's_sign": {"agree": 14, "disagree": 0, "too_close_to_tell": 4}, "on_each_pair's_order": {"agree": 101, "disagree": 0, "too_close_to_tell": 52}, "mean_difference": 0.0, "mean_absolute_difference_as_percent_of_the_mean_size": 0.0, "mean_absolute_difference_in_changes_between_members_as_percent_of_their_mean_size": 0.0}, "DD-RSH-CAM against r²SCAN+rVV10": {"on_each_member's_sign": {"agree": 14, "disagree": 0, "too_close_to_tell": 4}, "on_each_pair's_order": {"agree": 101, "disagree": 0, "too_close_to_tell": 52}, "mean_difference": 0.0, "mean_absolute_difference_as_percent_of_the_mean_size": 0.0, "mean_absolute_difference_in_changes_between_members_as_percent_of_their_mean_size": 0.0}}}, {"quantity": "the distance from the guest to its nearest atom at that charge, in Å", "methods_and_checks": ["It is VASP's, in the first supercell, after a search in PBEsol, and wasn't checked against measurement. Each functional relaxes from the last one's structure, and stops once it's predicted to gain under 8 meV more (16 in r²SCAN, after its first step), so distances may be a few hundredths of an Å off its own minimum, or still the last one's."], "members": [{"member": "H", "r²SCAN+rVV10": 1.92}, {"member": "B", "r²SCAN+rVV10": 2.24}, {"member": "C", "r²SCAN+rVV10": 2.21}, {"member": "N", "r²SCAN+rVV10": 2.2}, {"member": "O", "r²SCAN+rVV10": 2.31}, {"member": "F", "r²SCAN+rVV10": 2.21}, {"member": "Si", "r²SCAN+rVV10": 2.51}, {"member": "P", "r²SCAN+rVV10": 2.5}, {"member": "S", "r²SCAN+rVV10": 2.6}, {"member": "Cl", "r²SCAN+rVV10": 2.73}, {"member": "Ge", "r²SCAN+rVV10": 2.55}, {"member": "As", "note": "It has no larger supercell.", "r²SCAN+rVV10": 2.58}, {"member": "Se", "r²SCAN+rVV10": 2.68}, {"member": "Br", "r²SCAN+rVV10": 2.91}, {"member": "Sn", "r²SCAN+rVV10": 2.73}, {"member": "Sb", "r²SCAN+rVV10": 2.71}, {"member": "I", "r²SCAN+rVV10": 3.02}, {"member": "Bi", "r²SCAN+rVV10": 2.77}]}]}